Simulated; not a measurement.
{"fragment": "HCOO", "formula": "CHO2", "face": "Mo(110)", "about": "Part of a network of reactions for the thermal atomic layer deposition of Mo on itself. The slab was cut from the crystal at rev-vdW-DF2's lattice (a = 3.149 Å), and is 6.7 Å thick, with its lowest 50% of atoms held. In rev-vdW-DF2's tests of this slab with Cl, CO and an adatom, a finer k-mesh than the energies' moved an energy of adsorption by up to 0.03 eV (1.5%), a wider cell (where the site was the same) by 0.02 eV (0.8%), and more held layers by 0.02 eV (0.9%), where the percentages are of those energies' mean size. ", "method": "Plane-wave PAW DFT. rev-vdW-DF2 made the structures and vibrations, from starts that learned potentials proposed, and r²SCAN+rVV10, optB88-vdW and RPBE are single points on those structures. optB88-vdW is close kin to rev-vdW-DF2, so their agreement shows little, and RPBE has no dispersion, so it binds large fragments too weakly. A star marks what is adsorbed. Each fragment is alone in its cell on a clean face, where a film that grows is crowded and rough. Energies are electronic, with no zero-point energy unless they say so. The slab is Mo64, with its lowest 32 atoms held, in a cell of 1.12 nm² by 22.5 Å, with a dipole correction. Its k-mesh is 2×2 shifted for structures and 3×3 for energies, which are extrapolated from a Gaussian smearing of 0.2 eV. Each energy had a search for lower electronic states. rev-vdW-DF2's also tested for a magnet, and the other methods have spin only where it found one. Free molecules and solids were relaxed in rev-vdW-DF2 too, in cells and meshes of their own, and each method has one cutoff for them and the slab. Atoms count as bonded within 1.22 times the sum of their covalent radii plus 0.1 Å, and hollows of different stacking aren't told apart. Wavenumbers are with the slab held still, so by the reduced mass the stretch of a bond to one of its atoms is too low, by up to about half where that atom is much the lighter.", "search": "The learned potential PET-MAD relaxed 112 starts, which were made by docking it at random sites. It then tried 64 changes to the lowest. Another learned potential relaxed 144 more starts. DFT relaxed 5 of the proposed structures.", "known_errors": ["Against 9 binding energies of H, O and small molecules on Ru, Rh and Ir, derived from measurements, the mean absolute error was 0.33 eV (29% of the mean size) in rev-vdW-DF2, 0.49 (43%) in r²SCAN+rVV10, 0.33 (29%) in optB88-vdW and 0.29 (25%) in RPBE. In rev-vdW-DF2, all of them were too strong. RPBE's error is mostly that of NH₃ and two alkanes, which it binds too weakly or not at all. In rev-vdW-DF2, 7 differences between them of over 0.2 eV (0.61 on average) were 25% off, and 100% had the right sign. So rev-vdW-DF2 missed our pass mark (0.2 eV and 25%, with differences under 50% off and 85% right in sign). Trends between faces are barely tested. No measured case had a halogen, a precursor or a large ligand, or was on Mo or a compound.", "A random 75 early fragments were searched again, about three times as hard and from another seed. In rev-vdW-DF2 that found a state over 0.1 eV lower (3% of a mean formation energy) in 6 of them, by at most 0.8 eV. The larger ones among them had had about 50 to 65 starts on PET-MAD, where later ones have 112."], "formation_energy_eV": {"reaction": "2 H2O(g) + CH4(g) → HCOO* + 3.5 H2(g)", "rev-vdW-DF2": -0.16, "r²SCAN+rVV10": -0.11, "optB88-vdW": -0.26, "RPBE": 0.98, "range": "1.24 eV, 328% of their mean size (0.15 eV without RPBE)", "signs": "differ, but only by RPBE's"}, "in_rev-vdW-DF2": {"bonded": "O to 2 Mo (×2); C to 2 Mo", "bonds_to_the_slab_Å": {"O1–Mo(s)": [2.15, 2.18], "C2–Mo(s)": [2.26, 2.62], "O4–Mo(s)": [2.15, 2.17]}, "own_bonds_Å": {"O1–C2": 1.37, "C2–H3": 1.1, "C2–O4": 1.36}, "bader_charge_e": -1.27, "bader_charges_e": {"O1": -1.11, "C2": 0.86, "H3": 0.08, "O4": -1.11}, "work_function_eV": {"clean": 4.84, "with_it": 4.68}, "d_band_centre_of_the_bonded_atoms_when_clean_eV": -0.21, "largest_move_of_a_slab_atom_Å": 0.14, "wavenumbers_cm-1": "135 223 253 337 382 469 593 803 1048 1083 1281 3016", "poses_and_their_eV_above_it_on_the_structures_mesh": [["O to 2 Mo (×2); C to 2 Mo", 0.0], ["O to 1 Mo; C to 2 Mo; O to 2 Mo", 0.26], ["O to 1 Mo (×2)", 0.3], ["O to 2 Mo; C to 2 Mo; O to 3 Mo", 0.38]], "structure_Å": "O1 0.00 0.00 1.69; C2 -1.15 -0.72 1.91; H3 -1.14 -1.31 2.84; O4 -2.34 -0.10 1.67; Mo(s) 0.66 -1.29 0.11; Mo(s) -0.25 1.36 0.01; Mo(s) -2.14 -1.45 0.01; Mo(s) -3.03 1.23 0.10"}, "run_times": ["a search for a fragment's poses with the learned potential PET-MAD (68 atoms): 319 s on 16 vCPUs (AMD EPYC).", "relaxations with a learned potential, and not DFT (68 atoms): 18 s on one shared H100.", "rev-vdW-DF2 relaxation of a slab, 6 runs (64 to 68 atoms): 29 to 152 s each on 16 vCPUs (AMD EPYC).", "rev-vdW-DF2 single point on a slab, with a search for lower electronic states, 3 runs (64 to 68 atoms): 19 to 417 s each on 16 vCPUs (AMD EPYC).", "r²SCAN+rVV10 single point on a slab, with a search for lower electronic states, 2 runs (64 to 68 atoms): 123 to 190 s each on 16 vCPUs (AMD EPYC).", "optB88-vdW single point on a slab, with a search for lower electronic states, 2 runs (64 to 68 atoms): 37 to 58 s each on 16 vCPUs (AMD EPYC).", "RPBE single point on a slab, with a search for lower electronic states, 2 runs (64 to 68 atoms): 32 to 70 s each on 16 vCPUs (AMD EPYC).", "rev-vdW-DF2 force constants of an adsorbate by finite differences in the DFT code (68 atoms): 445 s on 16 vCPUs (AMD EPYC)."]}